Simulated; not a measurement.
{"series": "A molecule breaks one of a surface atom's bonds (the etchant: HCl; the proton's relay: none; the surface: Ge(110), with one H on each top Ge atom; the site: 1; the atom's end groups: F₂; the atom's bonds to the solid: 2; the earlier steps: 1 × HF; the kind of bond: one to the solid)", "what_changes": "the bond", "about": "These values are gathered from the members' own records, and the series may have further members that aren't given here. A pair of members is compared in the methods that have both. The methods disagree on it if two put it in opposite orders, each by more than any stated margin, and it's otherwise too close to tell if one is within that margin. Signs are counted likewise. A percentage is null where the mean size is within the margin. Agreement between methods doesn't show that they're right.", "quantities": [{"quantity": "the barrier from the lowest earlier minimum on the surface to the saddle, in eV", "methods_and_checks": ["Plane-wave PAW DFT on slabs in VASP 6.6.1, with no zero-point terms. A learned potential proposed the structures, r²SCAN+rVV10 converged them, and any other method is a single point on those. Where 17 saddles from the same search were set against experiments, mostly for small molecules on silicon and metals, r²SCAN+rVV10's energy from the gas was off by 0.38 eV on average (70% of their mean size), and too low in 16. Against seven measured activation energies of eliminations from silanes, halodisilanes and germanes in the gas, r²SCAN+rVV10 with zero-point terms was off by 0.18 eV on average (8%), and missed our mark on the changes between like reactions (0.28 eV off, or about 100% of their mean size). On those molecules ωB97M-V (7%) and CCSD(T) (5%) met our marks. The highest step of one atom's removal didn't predict the measured activation energies of eight whole etches of Si and SiO₂, and missed our mark. Three of those, all by halogens or their atoms, had a stage for which no path to a stable product was found, and the other five were off by 0.8 eV on average (about 80%). These checks, and any counts of repeated searches, are from calculations in our DFT code, another code. The quickest 26 of 28 steps that were searched afresh in both codes had the same sort of outcome, though in one a search found only a part of the path. Their r²SCAN+rVV10 barriers and other energies differed by a mean 0.018 eV (under 2%), and by at most 0.05 eV but for two reaction energies (0.13 and 0.28 eV), whose searches probably found different products. The other 2 weren't compared. RPBE has no dispersion term, so can put a state that dispersion binds, as it does a large adsorbed molecule, far too high. The methods' agreement is therefore also counted without it. A value “on a cluster” is a hybrid's on the slab, corrected to the named method on a cluster that is cut from it, and so isn't independent of that hybrid's."], "members": [{"member": "to *Ge (a back bond)", "note": "Earlier steps pressed their atoms into a tight place, and the value includes the relief of any strain there.", "r²SCAN+rVV10": 1.81, "HSE06-D3(BJ)": 1.85, "rev-vdW-DF2": 1.59, "RPBE": 1.77, "ωB97M-V on a cluster": 2.11}, {"member": "to *GeH (a chain bond)", "note": "Earlier steps pressed their atoms into a tight place, and the value includes the relief of any strain there.", "r²SCAN+rVV10": 1.51, "HSE06-D3(BJ)": 1.71, "rev-vdW-DF2": 1.43, "RPBE": 1.67, "ωB97M-V on a cluster": 1.99}], "agreement": {"margin": 0.03, "all methods but RPBE and ωB97M-V on a cluster": {"on_each_member's_sign": {"agree": 2, "disagree": 0}, "on_each_pair's_order": {"agree": 1, "disagree": 0}}, "all methods": {"on_each_member's_sign": {"agree": 2, "disagree": 0}, "on_each_pair's_order": {"agree": 1, "disagree": 0}}, "HSE06-D3(BJ) against r²SCAN+rVV10": {"on_each_member's_sign": {"agree": 2, "disagree": 0}, "on_each_pair's_order": {"agree": 1, "disagree": 0}, "mean_difference": 0.12, "mean_absolute_difference_as_percent_of_the_mean_size": 7.2, "mean_absolute_difference_in_changes_between_members_as_percent_of_their_mean_size": 53.3}, "rev-vdW-DF2 against r²SCAN+rVV10": {"on_each_member's_sign": {"agree": 2, "disagree": 0}, "on_each_pair's_order": {"agree": 1, "disagree": 0}, "mean_difference": -0.15, "mean_absolute_difference_as_percent_of_the_mean_size": 9.0, "mean_absolute_difference_in_changes_between_members_as_percent_of_their_mean_size": 46.7}, "RPBE against r²SCAN+rVV10": {"on_each_member's_sign": {"agree": 2, "disagree": 0}, "on_each_pair's_order": {"agree": 1, "disagree": 0}, "mean_difference": 0.06, "mean_absolute_difference_as_percent_of_the_mean_size": 6.0, "mean_absolute_difference_in_changes_between_members_as_percent_of_their_mean_size": 66.7}, "ωB97M-V on a cluster against r²SCAN+rVV10": {"on_each_member's_sign": {"agree": 2, "disagree": 0}, "on_each_pair's_order": {"agree": 1, "disagree": 0}, "mean_difference": 0.39, "mean_absolute_difference_as_percent_of_the_mean_size": 23.5, "mean_absolute_difference_in_changes_between_members_as_percent_of_their_mean_size": 60.0}}}, {"quantity": "the largest rise on the whole way from the reactants to the products, any desorption included, in eV", "methods_and_checks": ["Plane-wave PAW DFT on slabs in VASP 6.6.1, with no zero-point terms. A learned potential proposed the structures, r²SCAN+rVV10 converged them, and any other method is a single point on those. Where 17 saddles from the same search were set against experiments, mostly for small molecules on silicon and metals, r²SCAN+rVV10's energy from the gas was off by 0.38 eV on average (70% of their mean size), and too low in 16. Against seven measured activation energies of eliminations from silanes, halodisilanes and germanes in the gas, r²SCAN+rVV10 with zero-point terms was off by 0.18 eV on average (8%), and missed our mark on the changes between like reactions (0.28 eV off, or about 100% of their mean size). On those molecules ωB97M-V (7%) and CCSD(T) (5%) met our marks. The highest step of one atom's removal didn't predict the measured activation energies of eight whole etches of Si and SiO₂, and missed our mark. Three of those, all by halogens or their atoms, had a stage for which no path to a stable product was found, and the other five were off by 0.8 eV on average (about 80%). These checks, and any counts of repeated searches, are from calculations in our DFT code, another code. The quickest 26 of 28 steps that were searched afresh in both codes had the same sort of outcome, though in one a search found only a part of the path. Their r²SCAN+rVV10 barriers and other energies differed by a mean 0.018 eV (under 2%), and by at most 0.05 eV but for two reaction energies (0.13 and 0.28 eV), whose searches probably found different products. The other 2 weren't compared. RPBE has no dispersion term, so can put a state that dispersion binds, as it does a large adsorbed molecule, far too high. The methods' agreement is therefore also counted without it. A value “on a cluster” is a hybrid's on the slab, corrected to the named method on a cluster that is cut from it, and so isn't independent of that hybrid's."], "members": [{"member": "to *Ge (a back bond)", "note": "Earlier steps pressed their atoms into a tight place, and the value includes the relief of any strain there.", "r²SCAN+rVV10": 1.81, "HSE06-D3(BJ)": 1.85, "rev-vdW-DF2": 1.59, "RPBE": 1.77, "ωB97M-V on a cluster": 2.11}, {"member": "to *GeH (a chain bond)", "note": "Earlier steps pressed their atoms into a tight place, and the value includes the relief of any strain there.", "r²SCAN+rVV10": 1.51, "HSE06-D3(BJ)": 1.71, "rev-vdW-DF2": 1.43, "RPBE": 1.67, "ωB97M-V on a cluster": 1.99}], "agreement": {"margin": 0.03, "all methods but RPBE and ωB97M-V on a cluster": {"on_each_member's_sign": {"agree": 2, "disagree": 0}, "on_each_pair's_order": {"agree": 1, "disagree": 0}}, "all methods": {"on_each_member's_sign": {"agree": 2, "disagree": 0}, "on_each_pair's_order": {"agree": 1, "disagree": 0}}, "HSE06-D3(BJ) against r²SCAN+rVV10": {"on_each_member's_sign": {"agree": 2, "disagree": 0}, "on_each_pair's_order": {"agree": 1, "disagree": 0}, "mean_difference": 0.12, "mean_absolute_difference_as_percent_of_the_mean_size": 7.2, "mean_absolute_difference_in_changes_between_members_as_percent_of_their_mean_size": 53.3}, "rev-vdW-DF2 against r²SCAN+rVV10": {"on_each_member's_sign": {"agree": 2, "disagree": 0}, "on_each_pair's_order": {"agree": 1, "disagree": 0}, "mean_difference": -0.15, "mean_absolute_difference_as_percent_of_the_mean_size": 9.0, "mean_absolute_difference_in_changes_between_members_as_percent_of_their_mean_size": 46.7}, "RPBE against r²SCAN+rVV10": {"on_each_member's_sign": {"agree": 2, "disagree": 0}, "on_each_pair's_order": {"agree": 1, "disagree": 0}, "mean_difference": 0.06, "mean_absolute_difference_as_percent_of_the_mean_size": 6.0, "mean_absolute_difference_in_changes_between_members_as_percent_of_their_mean_size": 66.7}, "ωB97M-V on a cluster against r²SCAN+rVV10": {"on_each_member's_sign": {"agree": 2, "disagree": 0}, "on_each_pair's_order": {"agree": 1, "disagree": 0}, "mean_difference": 0.39, "mean_absolute_difference_as_percent_of_the_mean_size": 23.5, "mean_absolute_difference_in_changes_between_members_as_percent_of_their_mean_size": 60.0}}}, {"quantity": "the saddle's energy from the gas, in eV", "methods_and_checks": ["Plane-wave PAW DFT on slabs in VASP 6.6.1, with no zero-point terms. A learned potential proposed the structures, r²SCAN+rVV10 converged them, and any other method is a single point on those. Where 17 saddles from the same search were set against experiments, mostly for small molecules on silicon and metals, r²SCAN+rVV10's energy from the gas was off by 0.38 eV on average (70% of their mean size), and too low in 16. Against seven measured activation energies of eliminations from silanes, halodisilanes and germanes in the gas, r²SCAN+rVV10 with zero-point terms was off by 0.18 eV on average (8%), and missed our mark on the changes between like reactions (0.28 eV off, or about 100% of their mean size). On those molecules ωB97M-V (7%) and CCSD(T) (5%) met our marks. The highest step of one atom's removal didn't predict the measured activation energies of eight whole etches of Si and SiO₂, and missed our mark. Three of those, all by halogens or their atoms, had a stage for which no path to a stable product was found, and the other five were off by 0.8 eV on average (about 80%). These checks, and any counts of repeated searches, are from calculations in our DFT code, another code. The quickest 26 of 28 steps that were searched afresh in both codes had the same sort of outcome, though in one a search found only a part of the path. Their r²SCAN+rVV10 barriers and other energies differed by a mean 0.018 eV (under 2%), and by at most 0.05 eV but for two reaction energies (0.13 and 0.28 eV), whose searches probably found different products. The other 2 weren't compared. RPBE has no dispersion term, so can put a state that dispersion binds, as it does a large adsorbed molecule, far too high. The methods' agreement is therefore also counted without it. A value “on a cluster” is a hybrid's on the slab, corrected to the named method on a cluster that is cut from it, and so isn't independent of that hybrid's."], "members": [{"member": "to *Ge (a back bond)", "note": "Earlier steps pressed their atoms into a tight place, and the value includes the relief of any strain there.", "r²SCAN+rVV10": 1.52, "HSE06-D3(BJ)": 1.55, "rev-vdW-DF2": 1.34, "RPBE": 1.78, "ωB97M-V on a cluster": 1.9}, {"member": "to *GeH (a chain bond)", "note": "Earlier steps pressed their atoms into a tight place, and the value includes the relief of any strain there.", "r²SCAN+rVV10": 1.22, "HSE06-D3(BJ)": 1.41, "rev-vdW-DF2": 1.15, "RPBE": 1.63, "ωB97M-V on a cluster": 1.75}], "agreement": {"margin": 0.03, "all methods but RPBE and ωB97M-V on a cluster": {"on_each_member's_sign": {"agree": 2, "disagree": 0}, "on_each_pair's_order": {"agree": 1, "disagree": 0}}, "all methods": {"on_each_member's_sign": {"agree": 2, "disagree": 0}, "on_each_pair's_order": {"agree": 1, "disagree": 0}}, "HSE06-D3(BJ) against r²SCAN+rVV10": {"on_each_member's_sign": {"agree": 2, "disagree": 0}, "on_each_pair's_order": {"agree": 1, "disagree": 0}, "mean_difference": 0.11, "mean_absolute_difference_as_percent_of_the_mean_size": 8.0, "mean_absolute_difference_in_changes_between_members_as_percent_of_their_mean_size": 53.3}, "rev-vdW-DF2 against r²SCAN+rVV10": {"on_each_member's_sign": {"agree": 2, "disagree": 0}, "on_each_pair's_order": {"agree": 1, "disagree": 0}, "mean_difference": -0.125, "mean_absolute_difference_as_percent_of_the_mean_size": 9.1, "mean_absolute_difference_in_changes_between_members_as_percent_of_their_mean_size": 36.7}, "RPBE against r²SCAN+rVV10": {"on_each_member's_sign": {"agree": 2, "disagree": 0}, "on_each_pair's_order": {"agree": 1, "disagree": 0}, "mean_difference": 0.335, "mean_absolute_difference_as_percent_of_the_mean_size": 24.5, "mean_absolute_difference_in_changes_between_members_as_percent_of_their_mean_size": 50.0}, "ωB97M-V on a cluster against r²SCAN+rVV10": {"on_each_member's_sign": {"agree": 2, "disagree": 0}, "on_each_pair's_order": {"agree": 1, "disagree": 0}, "mean_difference": 0.455, "mean_absolute_difference_as_percent_of_the_mean_size": 33.2, "mean_absolute_difference_in_changes_between_members_as_percent_of_their_mean_size": 50.0}}}, {"quantity": "the adsorption energy, in eV", "methods_and_checks": ["Plane-wave PAW DFT on slabs in VASP 6.6.1, with no zero-point terms. A learned potential proposed the structures, r²SCAN+rVV10 converged them, and any other method is a single point on those. Where 17 saddles from the same search were set against experiments, mostly for small molecules on silicon and metals, r²SCAN+rVV10's energy from the gas was off by 0.38 eV on average (70% of their mean size), and too low in 16. Against seven measured activation energies of eliminations from silanes, halodisilanes and germanes in the gas, r²SCAN+rVV10 with zero-point terms was off by 0.18 eV on average (8%), and missed our mark on the changes between like reactions (0.28 eV off, or about 100% of their mean size). On those molecules ωB97M-V (7%) and CCSD(T) (5%) met our marks. The highest step of one atom's removal didn't predict the measured activation energies of eight whole etches of Si and SiO₂, and missed our mark. Three of those, all by halogens or their atoms, had a stage for which no path to a stable product was found, and the other five were off by 0.8 eV on average (about 80%). These checks, and any counts of repeated searches, are from calculations in our DFT code, another code. The quickest 26 of 28 steps that were searched afresh in both codes had the same sort of outcome, though in one a search found only a part of the path. Their r²SCAN+rVV10 barriers and other energies differed by a mean 0.018 eV (under 2%), and by at most 0.05 eV but for two reaction energies (0.13 and 0.28 eV), whose searches probably found different products. The other 2 weren't compared. RPBE has no dispersion term, so can put a state that dispersion binds, as it does a large adsorbed molecule, far too high. The methods' agreement is therefore also counted without it. A value “on a cluster” is a hybrid's on the slab, corrected to the named method on a cluster that is cut from it, and so isn't independent of that hybrid's."], "members": [{"member": "to *Ge (a back bond)", "note": "Earlier steps pressed their atoms into a tight place, and the value includes the relief of any strain there.", "r²SCAN+rVV10": -0.29, "HSE06-D3(BJ)": -0.3, "rev-vdW-DF2": -0.25, "RPBE": 0.01, "ωB97M-V on a cluster": -0.21}, {"member": "to *GeH (a chain bond)", "note": "Earlier steps pressed their atoms into a tight place, and the value includes the relief of any strain there.", "r²SCAN+rVV10": -0.29, "HSE06-D3(BJ)": -0.3, "rev-vdW-DF2": -0.27, "RPBE": -0.04, "ωB97M-V on a cluster": -0.24}], "agreement": {"margin": 0.03, "all methods but RPBE and ωB97M-V on a cluster": {"on_each_member's_sign": {"agree": 2, "disagree": 0}, "on_each_pair's_order": {"agree": 0, "disagree": 0, "too_close_to_tell": 1}}, "all methods": {"on_each_member's_sign": {"agree": 1, "disagree": 0, "too_close_to_tell": 1}, "on_each_pair's_order": {"agree": 0, "disagree": 0, "too_close_to_tell": 1}}, "HSE06-D3(BJ) against r²SCAN+rVV10": {"on_each_member's_sign": {"agree": 2, "disagree": 0}, "on_each_pair's_order": {"agree": 0, "disagree": 0, "too_close_to_tell": 1}, "mean_difference": -0.01, "mean_absolute_difference_as_percent_of_the_mean_size": 3.4, "mean_absolute_difference_in_changes_between_members_as_percent_of_their_mean_size": null}, "rev-vdW-DF2 against r²SCAN+rVV10": {"on_each_member's_sign": {"agree": 2, "disagree": 0}, "on_each_pair's_order": {"agree": 0, "disagree": 0, "too_close_to_tell": 1}, "mean_difference": 0.03, "mean_absolute_difference_as_percent_of_the_mean_size": 10.3, "mean_absolute_difference_in_changes_between_members_as_percent_of_their_mean_size": null}, "RPBE against r²SCAN+rVV10": {"on_each_member's_sign": {"agree": 1, "disagree": 0, "too_close_to_tell": 1}, "on_each_pair's_order": {"agree": 0, "disagree": 0, "too_close_to_tell": 1}, "mean_difference": 0.275, "mean_absolute_difference_as_percent_of_the_mean_size": 94.8, "mean_absolute_difference_in_changes_between_members_as_percent_of_their_mean_size": null}, "ωB97M-V on a cluster against r²SCAN+rVV10": {"on_each_member's_sign": {"agree": 2, "disagree": 0}, "on_each_pair's_order": {"agree": 0, "disagree": 0, "too_close_to_tell": 1}, "mean_difference": 0.065, "mean_absolute_difference_as_percent_of_the_mean_size": 22.4, "mean_absolute_difference_in_changes_between_members_as_percent_of_their_mean_size": null}}}, {"quantity": "the reaction energy, in eV", "methods_and_checks": ["Plane-wave PAW DFT on slabs in VASP 6.6.1, with no zero-point terms. A learned potential proposed the structures, r²SCAN+rVV10 converged them, and any other method is a single point on those. Where 17 saddles from the same search were set against experiments, mostly for small molecules on silicon and metals, r²SCAN+rVV10's energy from the gas was off by 0.38 eV on average (70% of their mean size), and too low in 16. Against seven measured activation energies of eliminations from silanes, halodisilanes and germanes in the gas, r²SCAN+rVV10 with zero-point terms was off by 0.18 eV on average (8%), and missed our mark on the changes between like reactions (0.28 eV off, or about 100% of their mean size). On those molecules ωB97M-V (7%) and CCSD(T) (5%) met our marks. The highest step of one atom's removal didn't predict the measured activation energies of eight whole etches of Si and SiO₂, and missed our mark. Three of those, all by halogens or their atoms, had a stage for which no path to a stable product was found, and the other five were off by 0.8 eV on average (about 80%). These checks, and any counts of repeated searches, are from calculations in our DFT code, another code. The quickest 26 of 28 steps that were searched afresh in both codes had the same sort of outcome, though in one a search found only a part of the path. Their r²SCAN+rVV10 barriers and other energies differed by a mean 0.018 eV (under 2%), and by at most 0.05 eV but for two reaction energies (0.13 and 0.28 eV), whose searches probably found different products. The other 2 weren't compared. RPBE has no dispersion term, so can put a state that dispersion binds, as it does a large adsorbed molecule, far too high. The methods' agreement is therefore also counted without it. A value “on a cluster” is a hybrid's on the slab, corrected to the named method on a cluster that is cut from it, and so isn't independent of that hybrid's."], "members": [{"member": "to *Ge (a back bond)", "note": "Earlier steps pressed their atoms into a tight place, and the value includes the relief of any strain there.", "r²SCAN+rVV10": -0.66, "HSE06-D3(BJ)": -0.66, "rev-vdW-DF2": -0.63, "RPBE": -0.57, "ωB97M-V on a cluster": -0.7}, {"member": "to *GeH (a chain bond)", "note": "Earlier steps pressed their atoms into a tight place, and the value includes the relief of any strain there. It's to the lowest product found. The path's own is +0.31 eV in r²SCAN+rVV10.", "r²SCAN+rVV10": 0.04, "HSE06-D3(BJ)": 0.11, "rev-vdW-DF2": 0.11, "RPBE": 0.73}], "agreement": {"margin": 0.03, "all methods but RPBE and ωB97M-V on a cluster": {"on_each_member's_sign": {"agree": 2, "disagree": 0}, "on_each_pair's_order": {"agree": 1, "disagree": 0}}, "all methods": {"on_each_member's_sign": {"agree": 2, "disagree": 0}, "on_each_pair's_order": {"agree": 1, "disagree": 0}}, "HSE06-D3(BJ) against r²SCAN+rVV10": {"on_each_member's_sign": {"agree": 2, "disagree": 0}, "on_each_pair's_order": {"agree": 1, "disagree": 0}, "mean_difference": 0.035, "mean_absolute_difference_as_percent_of_the_mean_size": 10.0, "mean_absolute_difference_in_changes_between_members_as_percent_of_their_mean_size": 10.0}, "rev-vdW-DF2 against r²SCAN+rVV10": {"on_each_member's_sign": {"agree": 2, "disagree": 0}, "on_each_pair's_order": {"agree": 1, "disagree": 0}, "mean_difference": 0.05, "mean_absolute_difference_as_percent_of_the_mean_size": 14.3, "mean_absolute_difference_in_changes_between_members_as_percent_of_their_mean_size": 5.7}, "RPBE against r²SCAN+rVV10": {"on_each_member's_sign": {"agree": 2, "disagree": 0}, "on_each_pair's_order": {"agree": 1, "disagree": 0}, "mean_difference": 0.39, "mean_absolute_difference_as_percent_of_the_mean_size": 111.4, "mean_absolute_difference_in_changes_between_members_as_percent_of_their_mean_size": 85.7}}}]}